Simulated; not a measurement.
{"title": "On ScF₃(100) at its fivefold site, one Sc atom takes 3 CH₃ in exchange for the surface's halide", "sort": "ligand exchange", "process": "A model of a step in thermal atomic layer etching. Materials and reagents are varied systematically, so this pair needn't be a known or workable etch.", "surface": "ScF₃(100) at its fivefold site. The reacting atom is one of the top Sc atoms, chosen for its low coordination. It starts with 5 F as neighbours, of which no F is terminal.", "notation": "Each energy is that of its equation's right side less the left, so it's negative where energy is released. What isn't in square brackets is a gas.", "series": [{"series": "On fluorides and fluorinated surfaces, a metal atom takes 3 CH₃ in exchange for the surface's halide", "what_changes": "the surface", "here": "ScF₃(100) at its fivefold site"}, {"series": "On ScF₃(100) at its fivefold site, one Sc atom takes 3 of an anionic ligand in exchange for the surface's halide", "what_changes": "the ligand", "here": "CH₃"}, {"series": "On ScF₃(100) at its fivefold site, one Sc atom takes one CH₃ after another", "what_changes": "their number", "here": 3}, {"series": "On fluorides and fluorinated surfaces, a metal atom takes as many CH₃ as its valence", "what_changes": "the surface", "here": "ScF₃(100) at its fivefold site"}], "method": {"slab": "The slab was cut from the crystal, at r²SCAN+rVV10's lattice, as a stoichiometric and nonpolar one whose ending the learned potential PET-MAD chose. Both its sides were relaxed in r²SCAN+rVV10 before its lowest atoms were held. For this record DFT relaxed all but the 35 held atoms of the slab's 120 (Sc₃₀F₉₀), in a periodic cell of 12.72 by 12.72 Å at 90° (1.62 nm²) that is 32.5 Å high.", "dft": "Plane-wave PAW DFT in our DFT code, with a cutoff of 570 eV (around which the plane waves fade out), the Γ point alone, Gaussian smearing of 0.02 eV and a dipole correction. Each gas is one molecule in a box, at the same cutoff. Structures were converged on r²SCAN+rVV10's own forces, to 0.03 eV/Å unless a doubt says otherwise, by our optimiser, in which a learned potential only chooses the next point. Each energy is then a single point with a search for lower electronic states, magnetic ones included. The values in HSE06-D3(BJ), rev-vdW-DF2, RPBE and ωB97M-V are such single points on r²SCAN+rVV10's structures, and not those methods' own minima or saddles. RPBE has no dispersion term, so can put a state that dispersion binds, as it does a large adsorbed molecule, far too high.", "search": "Each changed surface was searched with the potential PET-MAD-S 1.6, learned from r²SCAN without spin, with D3(BJ) added, in 432 to 528 relaxations from random starts, short hot dynamics, ligands placed anew and hops of anions. Only forms in which every ligand is whole and bonded to the reacting atom, and no other metal atom has moved by over 1.6 Å, were counted. Those counts include a deeper search, from new starts and with more moves of anions, for the surface with 2 CH₃ on its Sc atom and 2 F fewer, the surface with 3 CH₃ on its Sc atom and 3 F fewer and the surface without its Sc atom and 3 F. For the surface with 2 CH₃ on its Sc atom and 2 F fewer, DFT also relaxed a form that was found from another start. For the surface with 3 CH₃ on its Sc atom and 3 F fewer, DFT also relaxed a form that was found from another start. The vacancy was also searched without the limit on moves. More starts were then made from these states' forms and their relatives' (with other ligands, or more or fewer, on this slab or a like one), and most were first relaxed and ranked with a second learned potential. Such a start led DFT to the given form of [the surface without its Sc atom and 3 F] and [the surface without its Sc atom and 3 F, with its other metal atoms free to change sites]. This record's counts and times leave out that ranking, and the starts that weren't kept. Molecules' shapes and spins were searched with the learned potential OrbMol-v2. DFT relaxed the lowest one or few of each, and its own lowest is given. A lower form may exist.", "crystal": "The bulk crystal is ScF₃ in the space group Pm-3m, relaxed in r²SCAN+rVV10, with a 5×5×5 mesh of k-points."}, "known_errors": ["This sort missed our check against the temperatures at which chlorosilanes and TiCl₄ begin to etch fluoride powders, which tests only an order. Over 17 cases, the energy of an atom's whole removal from one flat face in r²SCAN+rVV10 put 28 of 38 like pairs (74%) in the measured order, where the mark was 75% and chance gives 50%. Those cases rest on seven slabs, and no other ligand or sort of surface was tested.", "A search with twice the effort and another seed led DFT to a form of one of the changed surfaces over 0.1 eV lower in 11 of 46 repeated cases (by up to 1.33 eV). Those repeats were made without any deeper search. On halides, slabs with 1.5 to 2.1 times the atoms changed 12 cases' energies by 0.076 eV on average (2.1% of their mean size), and by at most 0.22. VASP, on the same structures and where it found the same total moments, changed 26 cases' energies by 0.035 eV on average (1.3% of their mean size), and by at most 0.18. A finer k-mesh changed 24 cases' energies by 0.007 eV on average (0.2% of their mean size), and by at most 0.08.", "With two or more ligands on the atom, one search alone can miss a far lower form. ", "Molecules and crystals passed our check of the changes between like cases, against measured or tabulated enthalpies, which include the vibrations that these energies lack. r²SCAN+rVV10's mean errors, with their shares of the enthalpies' mean size, were 0.17 eV (5%) for 19 sublimations of halides, 0.10 eV (9%) for 13 gaseous dimers and adducts, 0.31 eV (33%) for 9 gas reactions that each exchange two to four F for Cl (half of it from InF₃ alone) and 0.33 eV (35%) for 4 reactions that form gaseous acetylacetonates. In the first two groups its values mostly lie above the enthalpies. On r²SCAN+rVV10's structures the four shares were 4, 8, 50 and 52% in HSE06-D3(BJ); 11, 10, 39 and 46% in rev-vdW-DF2; 43, 42, 41 and 53% in RPBE; 4, 5, 35 and 24% in ωB97M-V.", "Energies are electronic ones, extrapolated to no smearing, with no zero-point, thermal or entropy terms and no spin–orbit coupling. They hold for this slab and coverage, and the slab's size wasn't varied for this case.", "These are differences between minima. No barrier was calculated, nor any decomposition of the ligands, and each gas is the one written molecule, though some would condense or form larger ones."], "doubts": ["Some of these results are doubtful; see the notes after them."], "values": [{"quantity": "energy to take up the last ligand from its acid", "definition": "[the surface with 2 CH₃ on its Sc atom and 2 F fewer] + CH₄ → [the surface with 3 CH₃ on its Sc atom and 3 F fewer] + HF", "eV": {"r²SCAN+rVV10": 3.26, "HSE06-D3(BJ)": 3.26, "rev-vdW-DF2": 3.28, "ωB97M-V": 3.22}}, {"quantity": "energy for the atom to leave with its ligands", "definition": "[the surface with 3 CH₃ on its Sc atom and 3 F fewer] → [the surface without its Sc atom and 3 F] + Sc(CH₃)₃", "eV": {"r²SCAN+rVV10": 4.41, "HSE06-D3(BJ)": 4.52, "rev-vdW-DF2": 3.95, "ωB97M-V": 4.38}}, {"quantity": "energy for the atom to leave as its plain halide", "definition": "[the starting surface] → [the surface without its Sc atom and 3 F] + ScF₃", "eV": {"r²SCAN+rVV10": 5.04, "HSE06-D3(BJ)": 5.53, "rev-vdW-DF2": 4.78, "RPBE": 4.57, "ωB97M-V": 5.09}, "agreement": "The 4 methods with dispersion agree on the sign, and span 0.75 eV, or 15% of r²SCAN+rVV10's value. RPBE, without dispersion, has the same sign as r²SCAN+rVV10."}, {"quantity": "energy of the whole removal from this site", "definition": "[the starting surface] + 3 CH₄ → [the surface without its Sc atom and 3 F] + Sc(CH₃)₃ + 3 HF", "eV": {"r²SCAN+rVV10": 13.19, "HSE06-D3(BJ)": 13.31, "rev-vdW-DF2": 12.79, "RPBE": 12.49, "ωB97M-V": 13.01}, "agreement": "The 4 methods with dispersion agree on the sign, and span 0.52 eV, or 4% of r²SCAN+rVV10's value. RPBE, without dispersion, has the same sign as r²SCAN+rVV10."}, {"quantity": "energy of the vacancy's healing", "definition": "[the surface without its Sc atom and 3 F] → [the surface without its Sc atom and 3 F, with its other metal atoms free to change sites]", "eV": {"r²SCAN+rVV10": -0.47, "HSE06-D3(BJ)": -0.46, "rev-vdW-DF2": -0.44, "ωB97M-V": -0.5}}, {"quantity": "energy of the whole removal from the bulk crystal", "definition": "[one Sc atom's share of the bulk crystal] + 3 CH₄ → Sc(CH₃)₃ + 3 HF", "eV": {"r²SCAN+rVV10": 11.91, "HSE06-D3(BJ)": 11.48, "rev-vdW-DF2": 11.28, "RPBE": 10.4, "ωB97M-V": 11.71}, "agreement": "The 4 methods with dispersion agree on the sign, and span 0.63 eV, or 5% of r²SCAN+rVV10's value. RPBE, without dispersion, has the same sign as r²SCAN+rVV10."}, {"quantity": "energy to take up the last ligand from another reagent", "definition": "[the surface with 2 CH₃ on its Sc atom and 2 F fewer] + Al(CH₃)₃ → [the surface with 3 CH₃ on its Sc atom and 3 F fewer] + AlF(CH₃)₂", "eV": {"r²SCAN+rVV10": 1.09, "HSE06-D3(BJ)": 1.22, "rev-vdW-DF2": 1.18, "ωB97M-V": 1.1}}, {"quantity": "energy of the whole removal from this site by that reagent", "definition": "[the starting surface] + 3 Al(CH₃)₃ → [the surface without its Sc atom and 3 F] + Sc(CH₃)₃ + 3 AlF(CH₃)₂", "eV": {"r²SCAN+rVV10": 6.68, "HSE06-D3(BJ)": 7.19, "rev-vdW-DF2": 6.48, "RPBE": 6.31, "ωB97M-V": 6.67}, "agreement": "The 4 methods with dispersion agree on the sign, and span 0.71 eV, or 11% of r²SCAN+rVV10's value. RPBE, without dispersion, has the same sign as r²SCAN+rVV10."}], "notes": ["In the search for the surface with 2 CH₃ on its Sc atom and 2 F fewer, the learned potential met a form 2.56 eV below the given one, in which a ligand broke up or bonded to another atom than a metal's, and which DFT didn't calculate. That potential is unreliable where electrons pass to such a metal: it put a hydride on ZrF₄ 2.2 eV lower with its H moved to an F, which in r²SCAN+rVV10 is 2.7 eV higher.", "With 2 CH₃, a form with a ligand on a neighbouring atom may lie lower.", "In the search for the surface with 3 CH₃ on its Sc atom and 3 F fewer, the learned potential met a form 2.65 eV below the given one, in which a ligand broke up or bonded to another atom than a metal's, and which DFT didn't calculate. That potential is unreliable where electrons pass to such a metal: it put a hydride on ZrF₄ 2.2 eV lower with its H moved to an F, which in r²SCAN+rVV10 is 2.7 eV higher.", "With 3 CH₃, a form with a ligand on a neighbouring atom may lie lower.", "The energies of leaving and removal are to the vacancy at the atom's own site. Adding the energy of healing gives them once its neighbours have moved. The healed form includes a wider rearrangement of the slab."], "states": {"about": "All of these are r²SCAN+rVV10's, unless a key names another method. An atom's number is its place in the cell, and a bonded neighbour is any atom within about 1.3 times the sum of the covalent radii. A slab's gap and edges are those of the whole thin slab at its k-points, surface states and underside included, so they aren't the material's own. Where a molecule has no bound empty level, its LUMO is a state of its box. The dipole is the whole cell's, and is positive where its positive end is on top. Numbers differ from state to state. Positions are those of the reacting atom, its ligands and their bonded neighbours, or of the atoms around a vacancy, with the vacuum along +z.", "each": [{"state": "the starting surface", "formula": "Sc₃₀F₉₀", "bonded_neighbours_Å": {"Sc23": "F70 1.92, F97 1.98, F98 1.99, F99 1.99, F92 1.99"}, "bonds_that_tie_it_to_the_surface_Å": {"Sc23": [1.92, 1.98, 1.99, 1.99, 1.99]}, "bader_charges_e": {"Sc23": 2.27}, "gap_eV": {"r²SCAN+rVV10": 5.96, "HSE06-D3(BJ)": 7.66}, "band_edges_from_the_vacuum_eV": {"r²SCAN+rVV10": {"highest_filled": -10.08, "lowest_empty": -4.12}, "HSE06-D3(BJ)": {"highest_filled": -11.18, "lowest_empty": -3.52}}, "dipole_e_Å": 0.01, "positions_Å": "Sc23 8.91 1.27 15.91; F70 8.82 1.41 13.99; F92 10.78 0.63 16.08; F97 9.55 3.12 16.28; F98 7.06 1.87 16.30; F99 8.31 -0.61 16.11"}, {"state": "the surface with 2 CH₃ on its Sc atom and 2 F fewer", "formula": "Sc₃₀C₂H₆F₈₈", "other_starts_relaxed_by_dft_lie_higher_by_eV": [0.77, 0.78, 0.78, 0.85], "bonded_neighbours_Å": {"Sc23": "F110 2.00, F96 2.00, F91 2.00, F97 2.02, C119 2.41, C123 2.71"}, "bonds_that_tie_it_to_the_surface_Å": {"Sc23": [2.0, 2.0, 2.0, 2.02]}, "ligands'_bonds_to_metal_atoms_Å": ["CH₃: C119–Sc23 2.41, C119–Sc24 2.38", "CH₃: C123–Sc22 2.34, C123–Sc23 2.71"], "rise_from_its_starting_place_Å": -0.03, "bader_charges_e": {"Sc23": 2.19, "C119": -0.6, "C123": -0.56, "sum over the ligands": -1.19}, "gap_eV": {"r²SCAN+rVV10": 3.34, "HSE06-D3(BJ)": 4.61}, "dipole_e_Å": 0.79}, {"state": "the surface with 3 CH₃ on its Sc atom and 3 F fewer", "formula": "Sc₃₀C₃H₉F₈₇", "other_starts_relaxed_by_dft_lie_higher_by_eV": [0.33, 0.34, 0.65, 0.65], "bonded_neighbours_Å": {"Sc23": "F91 1.98, F109 2.01, F96 2.09, H123 2.28, C126 2.38, C118 2.50, C122 2.53"}, "bonds_that_tie_it_to_the_surface_Å": {"Sc23": [1.98, 2.01, 2.09]}, "ligands'_bonds_to_metal_atoms_Å": ["CH₃: C118–Sc23 2.50, C118–Sc24 2.35", "CH₃: C122–Sc23 2.53, C122–Sc26 2.30", "CH₃: C126–Sc22 2.62, C126–Sc23 2.38"], "rise_from_its_starting_place_Å": 0.04, "bader_charges_e": {"Sc23": 2.11, "C118": -0.58, "C122": -0.55, "C126": -0.57, "sum over the ligands": -1.8}, "gap_eV": {"r²SCAN+rVV10": 3.25, "HSE06-D3(BJ)": 4.46}, "band_edges_from_the_vacuum_eV": {"r²SCAN+rVV10": {"highest_filled": -6.22, "lowest_empty": -2.97}, "HSE06-D3(BJ)": {"highest_filled": -6.79, "lowest_empty": -2.32}}, "dipole_e_Å": 1.11, "positions_Å": "Sc22 10.39 5.42 16.02; Sc23 8.79 0.81 15.94; Sc24 7.62 -2.37 16.05; Sc26 4.57 2.73 16.07; F91 10.66 0.18 15.78; F96 7.75 -0.70 14.96; F109 8.79 1.49 14.05; C118 8.54 -0.96 17.69; H119 8.35 0.01 18.18; H120 9.58 -1.22 17.89; H121 7.94 -1.63 18.34; C122 6.59 1.83 16.70; H123 7.03 2.26 15.80; H124 6.41 0.75 16.66; H125 7.08 2.17 17.61; C126 9.60 2.97 16.54; H127 8.84 3.51 15.98; H128 10.58 2.90 16.07; H129 9.61 3.17 17.61"}, {"state": "CH₄", "formula": "CH₄", "bonded_neighbours_Å": {"H1": "C2 1.09"}, "bader_charges_e": {"H1": -0.01, "C2": 0.02}}, {"state": "HF", "formula": "HF", "bonded_neighbours_Å": {"H1": "F2 0.92"}, "bader_charges_e": {"H1": 0.72, "F2": -0.72}}, {"state": "the surface without its Sc atom and 3 F", "formula": "Sc₂₉F₈₇", "other_starts_relaxed_by_dft_lie_higher_by_eV": [0.4, 0.5, 0.62, 0.79], "bonded_neighbours_Å": {"Sc13": "F39 1.91, F69 2.00, F68 2.00, F70 2.00, F61 2.01", "Sc25": "F100 1.99, F109 2.03, F77 2.04, F90 2.04, F99 2.08, F101 2.21", "Sc23": "F97 2.00, F108 2.01, F95 2.02, F71 2.03, F92 2.11, F96 2.16", "Sc24": "F74 1.98, F98 2.00, F94 2.00, F108 2.13, F97 2.13, F99 2.14", "Sc28": "F86 2.00, F105 2.01, F106 2.03, F89 2.04, F109 2.11, F100 2.14", "F95": "Sc23 2.02, Sc22 2.11", "F90": "Sc25 2.04, Sc29 2.09"}, "gap_eV": {"r²SCAN+rVV10": 5.6, "HSE06-D3(BJ)": 7.32}, "dipole_e_Å": 0.18, "positions_Å": "Sc13 8.92 1.25 11.89; Sc23 7.74 -3.77 15.88; Sc24 6.18 -6.68 15.83; Sc25 3.96 2.60 15.89; Sc28 1.01 4.07 15.81; F90 2.55 1.25 15.30; F95 9.05 -5.18 15.27"}, {"state": "Sc(CH₃)₃", "formula": "ScC₃H₉", "bonded_neighbours_Å": {"Sc1": "C2 2.18, C10 2.18, C6 2.18"}, "bader_charges_e": {"Sc1": 1.87, "C2": -0.54, "C6": -0.54, "C10": -0.54}, "homo_lumo_gap_eV": {"r²SCAN+rVV10": 3.4, "HSE06-D3(BJ)": 4.2}, "positions_Å": "Sc1 9.01 8.07 8.26; C2 7.30 7.92 6.91; H3 7.45 8.64 6.10; H4 7.18 6.93 6.44; H5 6.34 8.18 7.37; C6 9.28 10.06 9.11; H7 9.95 10.10 9.97; H8 9.73 10.70 8.33; H9 8.34 10.55 9.40; C10 10.84 7.21 7.45; H11 11.67 7.16 8.17; H12 10.71 6.22 7.01; H13 11.19 7.87 6.64"}, {"state": "ScF₃", "formula": "ScF₃", "bonded_neighbours_Å": {"Sc1": "F3 1.84, F4 1.84, F2 1.84"}, "bader_charges_e": {"Sc1": 2.16, "F4": -0.72}}, {"state": "the surface without its Sc atom and 3 F, with its other metal atoms free to change sites", "formula": "Sc₂₉F₈₇", "other_starts_relaxed_by_dft_lie_higher_by_eV": [0.77, 0.79, 0.99, 1.0, 1.0, 1.1, 1.26], "bonded_neighbours_Å": {"Sc29": "F69 1.92, F96 1.96, F97 2.02, F91 2.02, F95 2.12", "F95": "Sc22 2.11, Sc29 2.12", "F69": "Sc29 1.92, Sc13 2.10", "F97": "Sc29 2.02, Sc23 2.17", "F96": "Sc29 1.96, Sc25 2.12", "F91": "Sc29 2.02, Sc26 2.12", "Sc26": "F81 1.95, F103 2.03, F104 2.04, F98 2.08, F109 2.09, F91 2.12", "Sc21": "F63 1.96, F105 2.04, F93 2.07, F107 2.10, F108 2.10, F92 2.10"}, "gap_eV": {"r²SCAN+rVV10": 5.53, "HSE06-D3(BJ)": 7.13}, "dipole_e_Å": 1.14}, {"state": "Al(CH₃)₃", "formula": "AlC₃H₉", "bonded_neighbours_Å": {"Al1": "C2 1.95, C10 1.95, C6 1.95"}, "bader_charges_e": {"Al1": 2.35, "C10": -0.75}}, {"state": "AlF(CH₃)₂", "formula": "AlC₂H₆F", "bonded_neighbours_Å": {"Al1": "F2 1.66, C3 1.94, C7 1.94"}, "bader_charges_e": {"Al1": 2.41, "F2": -0.89, "C7": -0.77}}]}, "notes_on_the_results": {"doubts": ["In the surface without its Sc atom and 3 F, 3 atoms that lay over 6 Å from the site have moved by over 0.9 Å, so its energy includes a wider rearrangement, and may depend on the cell.", "Against the bulk crystal the vacancy costs 1.28 eV in r²SCAN+rVV10 but 1.83 in HSE06-D3(BJ), so its form may be peculiar to the former."]}, "run_times": ["r²SCAN+rVV10 relaxation in our DFT code, with the learned potential PET-MAD choosing the steps, 25 runs (116 to 129 atoms): 44 to 391 s each on 16 vCPUs (AMD EPYC, AMD EPYC 9755, Intel Xeon).", "r²SCAN+rVV10 single point in our DFT code, with a search for lower electronic states, 25 runs (116 to 129 atoms): 87 to 336 s each on 16 vCPUs (AMD EPYC, AMD EPYC 9755, Intel Xeon).", "search for low forms with the learned potential PET-MAD and D3(BJ), 7 runs (116 to 129 atoms): 1,060 to 2,608 s each on 16 vCPUs (AMD EPYC, Intel Xeon).", "search for low forms with the learned potential PET-MAD and D3(BJ), 3 runs (116 to 120 atoms): 1,536 to 3,007 s each on 32 vCPUs (AMD EPYC).", "rev-vdW-DF2 single point in our DFT code, with a search for lower electronic states, 5 runs (116 to 129 atoms): 55 to 161 s each on 16 vCPUs (AMD EPYC, AMD EPYC 9755).", "RPBE single point in our DFT code, with a search for lower electronic states, 5 runs (116 to 129 atoms): 38 to 116 s each on 16 vCPUs (AMD EPYC, AMD EPYC 9755).", "HSE06-D3(BJ) single point in our DFT code, with a search for lower electronic states, 5 runs (116 to 129 atoms): 18 to 47 s each on one H100.", "ωB97M-V single point in our DFT code, with a search for lower electronic states (120 atoms): 54 s on one H200.", "ωB97M-V single point in our DFT code, with a search for lower electronic states, 4 runs (116 to 129 atoms): 52 to 58 s each on one H100.", "search for a molecule's low forms with the learned potential OrbMol-v2, 6 runs (2 to 13 atoms): 12 to 29 s each on 8 vCPUs (AMD EPYC).", "r²SCAN+rVV10 relaxation of a molecule in our DFT code, with the learned potential OrbMol-v2 choosing the steps, 6 runs (2 to 13 atoms): 12 to 45 s each on 16 vCPUs (AMD EPYC).", "r²SCAN+rVV10 single point of a molecule in our DFT code, with a search for lower electronic states, 6 runs (2 to 13 atoms): 32 to 278 s each on 8 vCPUs (AMD EPYC, Intel Xeon).", "rev-vdW-DF2 single point of a molecule in our DFT code, with a search for lower electronic states, 6 runs (2 to 13 atoms): 18 to 99 s each on 8 vCPUs (AMD EPYC, Intel Xeon).", "RPBE single point of a molecule in our DFT code, with a search for lower electronic states, 6 runs (2 to 13 atoms): 9 to 89 s each on 8 vCPUs (AMD EPYC, Intel Xeon).", "HSE06-D3(BJ) single point of a molecule in our DFT code, with a search for lower electronic states, 5 runs (2 to 13 atoms): 19 to 41 s each on 8 vCPUs (AMD EPYC).", "ωB97M-V single point of a molecule in our DFT code, with a search for lower electronic states, 3 runs (2 to 5 atoms): 60 to 72 s each on 8 vCPUs (AMD EPYC).", "HSE06-D3(BJ) single point of a molecule in our DFT code, with a search for lower electronic states (13 atoms): 73 s on 16 vCPUs (Intel Xeon).", "ωB97M-V single point of a molecule in our DFT code, with a search for lower electronic states (13 atoms): 93 s on 16 vCPUs (AMD EPYC).", "a run of our DFT code that needed more memory, 2 runs (10 to 13 atoms): 31 to 49 s each on 8 vCPUs (AMD EPYC).", "ωB97M-V single point of a molecule in our DFT code, with a search for lower electronic states, 2 runs (10 to 13 atoms): 19 s each on one H200.", "r²SCAN+rVV10 single point of the bulk crystal in our DFT code, with a search for lower electronic states (4 atoms): 5 s on 16 vCPUs (AMD EPYC).", "rev-vdW-DF2 single point of the bulk crystal in our DFT code, with a search for lower electronic states (4 atoms): 4 s on 16 vCPUs (AMD EPYC).", "RPBE single point of the bulk crystal in our DFT code, with a search for lower electronic states (4 atoms): 5 s on 16 vCPUs (AMD EPYC).", "HSE06-D3(BJ) single point of the bulk crystal in our DFT code, with a search for lower electronic states (4 atoms): 13 s on one H200.", "ωB97M-V single point of the bulk crystal in our DFT code, with a search for lower electronic states (4 atoms): 16 s on one H200."]}